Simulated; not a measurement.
{"property": "hyperfine couplings of a paramagnetic defect, as ESR and ENDOR would see them", "host": "β-Ga₂O₃", "formula": "Ga2O3", "defect": "Li on a site of Ga next to N on a site of O", "symbol": "Li_Ga–N_O", "charge": 1, "spin_S": "1", "lies_on": "site 1 of Ga's 2 kinds (4 O at a mean 1.84 Å in the crystal) and site 1 of O's 3 kinds (3 Ga at a mean 1.91 Å in the crystal)", "method": "Every coupling is calculated by DFT, and not measured, in the plane-wave PAW program VASP 6.6.1 (a patched build), with the tensors as in Szász, Hornos, Marsman and Gali (Phys. Rev. B 88, 075202). Each is under its method's name: the screened hybrid HSE06; DD-PBE0, an unscreened hybrid with a share of 1/ε∞ = 0.265 of exact exchange (with ε∞ from r²SCAN in our DFT code); the meta-GGA r²SCAN; or the GGA PBEsol. With less exact exchange a trapped carrier tends to spread further. The cell has 170 sites, on r²SCAN's lattice from our DFT code, with the Γ point alone, a cutoff of 435 eV and the PAW files Ga_d_GW, Li_sv_GW, N and O. The starting structure and the spin came from an earlier search over sites, shapes and spins, in r²SCAN and HSE06 in our DFT code. HSE06 relaxed it at that spin, aiming at forces under 0.05 eV/Å. Each method was then made self-consistent at that one structure and spin, from HSE06's orbitals. The contact term includes VASP's perturbative term for the core's polarisation at N and O, which VASP finds with a GGA's potential in every method. It leaves out the frozen core's polarisation at Ga. The calculation is scalar-relativistic, with no spin–orbit coupling, and so has no g shift and no orbital term. It has no vibrations either. Nuclear spins, moments and abundances are from EasySpin's table, after Stone (IAEA INDC(NDS)-0658 and 0650).", "lab_check": "For nuclei other than transition-metal guests' own, the method passed its check against 73 measured couplings of 45 centres: HSE06's median error in a coupling's size was 7%, with 65 within 30%. DD-PBE0's was 7%, r²SCAN's 10% and PBEsol's 19%. HSE06's median error in 16 measured quadrupole couplings' sizes was 8%, and 58 of 71 centres had the point group of their source's model. Signs weren't checked, and many of the measured values were read from abstracts or from others' tables. Another 8 measured centres have no finished calculation.", "known_error": "In tests in HSE06 on a few centres, the largest coupling of the atom with the most spin changed by up to 7% in a cell twice as large (5 centres, in SiC, AlN, Si₃N₄ and HfO₂), by up to 3% with a higher cutoff and finer grids (9 centres), and by under 1% when relaxed further (10). In the first two of those tests, weaker couplings changed by up to 11% and 6%. All of those were at the Γ point. For five more centres in smaller cells of InGaZnO₄, In₂O₃ and ZnO, three of them at a mean-value point, the higher cutoff and finer grids changed none by over 4%. In narrower gaps the spin reaches further, and the errors are larger: for Se⁺ in Si, in PBEsol, 512 sites on a mesh changed the nearest Si's coupling by about 20%, and a weaker one by over a factor of two. Each PAW file was tested on a few small radicals or free ions, against all-electron X2C in PySCF in the same functional, with the coupling's operator by our own code. Each isotope below has VASP's error in a for the worst test with s-like spin, and for the worst with pure p or d spin, whose a comes from polarisation alone, where there was such a test. Those errors are percentages of the all-electron HSE06 value, and a positive one lies on the side away from zero. With p or d spin, much of r²SCAN's and PBEsol's difference from HSE06 in a is this error in the core's treatment, so b and the atoms' spins compare the functionals more fairly. The field gradients weren't tested in that way. Quadrupole couplings of B, Zn, Ga, Ge and In may be somewhat off. Searching 61 defects again, with three times the random moves, found a lower state at 7 of their 183 stable charges (4%).", "definitions": "Couplings are for H = S·A·I, with the state's whole spin S, and include the sign of the isotope's magnetic moment. The isotropic part a is the contact term. The axial part b is half of the dipolar principal value of largest size, so an axial tensor has a + 2b along its axis and a − b across it. At g = 2, 28.0 MHz splits a line by 1 mT. Vzz is the electric field gradient's principal value of largest size, and η is |Vxx − Vyy|/|Vzz|. In the methods other than HSE06, b and Vzz are from the principal values whose axes lie nearest to HSE06's. An atom's spin is the net spin, in electrons, of all the space that is nearer to it than to any other atom, so a vacancy's is shared among its neighbours. The parts by angular momentum are those within its PAW sphere, which misses much of a diffuse orbital and can take in some of a neighbour's. Places are in Å from the defect's middle. They and the axes are in the Cartesian frame of the primitive cell below. A small v is a vacancy.", "notes": ["The quadrupole coupling of Li may be somewhat too large. "], "structure_in_HSE06": {"in_words": "One Li lies between the sites, with 3 O at 1.76 to 1.92 Å and 1 N at 2.36 Å. One N lies 0.91 Å from a 3-fold site of O, with 1 O at 1.27 Å, 1 Ga at 2.20 Å and 1 Li at 2.36 Å. A 4-fold site of Ga is empty, 1.07 Å from the Li and 1.31 Å from the N. Those two atoms are 2.36 Å apart. Of the host's other atoms, these have drawn apart: Ga–O from 1.94 to 2.85 Å.", "atoms_as_element_x_y_z_spin": ["Li -0.22 0.34 -1.07 0.01", "N 0.17 -0.46 1.12 1.40", "O -0.38 -1.12 0.18 0.40", "O -1.05 1.69 -0.30 0.02", "O 1.50 0.13 -1.52 0.00", "Ga 0.11 -1.54 3.04 0.03", "O -0.39 1.59 -3.04 0.00", "O -0.40 -1.37 -2.94 0.00", "O -1.75 -1.42 2.61 0.03", "Ga -1.42 0.11 -3.40 0.00", "O 0.53 -3.01 1.84 0.03", "O -2.70 0.06 -2.03 0.00"]}, "spin_on_all_atoms_by_element": {"HSE06": {"Ga": 0.07, "Li": 0.01, "N": 1.4, "O": 0.52}, "DD-PBE0": {"Ga": 0.07, "Li": 0.01, "N": 1.4, "O": 0.52}, "r²SCAN": {"Ga": 0.07, "Li": 0.01, "N": 1.38, "O": 0.54}, "PBEsol": {"Ga": 0.09, "Li": 0.01, "N": 1.3, "O": 0.6}}, "isotopes": {"¹⁴N": {"I": "1", "γ/2π_MHz/T": 3.078, "Q_barn": 0.02044, "natural_abundance_percent": 99.632, "tests_on_radicals": {"with s-like spin": {"all_electron_a_in_HSE06_MHz": 127, "VASP's_error_percent": {"HSE06": 2, "r²SCAN": 13, "PBEsol": 5}}, "with pure p spin": {"all_electron_a_in_HSE06_MHz": 26.2, "VASP's_error_percent": {"HSE06": 6, "r²SCAN": 67, "PBEsol": 22}}, "VASP's_error_in_b_in_HSE06_percent": 3}}, "⁷Li": {"I": "3/2", "γ/2π_MHz/T": 16.548, "Q_barn": -0.04, "natural_abundance_percent": 92.41, "tests_on_radicals": {"with s-like spin": {"all_electron_a_in_HSE06_MHz": 385, "VASP's_error_percent": {"HSE06": -5, "r²SCAN": -7, "PBEsol": -4}}}}, "⁶⁹Ga": {"I": "3/2", "γ/2π_MHz/T": 10.248, "Q_barn": 0.171, "natural_abundance_percent": 60.108, "tests_on_radicals": {"with s-like spin": {"all_electron_a_in_HSE06_MHz": 1783, "VASP's_error_percent": {"HSE06": -1, "r²SCAN": -3, "PBEsol": 0}}, "with pure p spin": {"all_electron_a_in_HSE06_MHz": -310, "VASP's_error_percent": {"HSE06": 22, "r²SCAN": 31, "PBEsol": 5}}, "VASP's_error_in_b_in_HSE06_percent": -2}}, "¹⁷O": {"I": "5/2", "γ/2π_MHz/T": -5.774, "Q_barn": -0.0256, "natural_abundance_percent": 0.038, "tests_on_radicals": {"with s-like spin": {"all_electron_a_in_HSE06_MHz": -275, "VASP's_error_percent": {"HSE06": 3, "r²SCAN": 15, "PBEsol": 6}}, "with pure p spin": {"all_electron_a_in_HSE06_MHz": -58.8, "VASP's_error_percent": {"HSE06": 5, "r²SCAN": 69, "PBEsol": 19}}, "VASP's_error_in_b_in_HSE06_percent": 2}}}, "about_the_shells": "No symmetry was imposed on the runs. The approximate point group has those of the crystal's operations that keep the nearby atoms within 0.07 Å (0.2 Å in a flexible network, if its bonds match), and the main spins and their couplings within 15%, in HSE06 or on a mesh if one was run. Spins and tensors are averaged over it, since the supercell and its k-point often have less symmetry than the defect. Where they split like nuclei by more than that, the group found is too low. A shell is the nuclei of one element that lie about as far from the defect's middle and whose principal values match within about 5% of the largest, by symmetry or by chance. Its values are their mean, and its place, neighbours and axis are those of one of them. Only the defect's own atoms, those with the most spin and the most strongly coupled are given, and none that lies nearly as close to the defect's image in the next cell. The values are for one frozen structure, whose spin can be gathered on fewer atoms than ESR finds. A real centre that hops or tunnels between like distortions shows their average, and one on another of the host's sites may differ.", "approximate_point_group": "C1", "shells": [{"nucleus": "¹⁴N", "count": 1, "role": "the defect's own and the one with the most spin in HSE06", "place_Å": "0.17 -0.46 1.12", "neighbours": "1 O at 1.27 Å, 1 Ga at 2.20 Å and 1 Li at 2.36 Å", "spin_on_each_atom": {"HSE06": 1.397, "DD-PBE0": 1.402, "r²SCAN": 1.375, "PBEsol": 1.297}, "spin_in_its_sphere_in_HSE06": {"s": 0.038, "p": 0.963}, "isotropic_a_MHz": {"HSE06": 30.1, "DD-PBE0": 30.5, "r²SCAN": 49.5, "PBEsol": 21.4}, "core's_part_of_a_in_HSE06_MHz": -38.0, "axial_b_MHz": {"HSE06": -20.0, "DD-PBE0": -20.1, "r²SCAN": -20.1, "PBEsol": -18.0}, "principal_values_in_HSE06_MHz": [53.9, 46.3, -9.91], "axis_of_b_in_HSE06": "0.40 0.48 0.78", "quadrupole_coupling_eQVzz/h_MHz": {"HSE06": 2.03, "DD-PBE0": 2.02, "r²SCAN": 2.27, "PBEsol": 2.22}, "η_in_HSE06": 0.77}, {"nucleus": "⁷Li", "count": 1, "role": "the defect's own", "place_Å": "-0.22 0.34 -1.07", "from_the_nearest_atom_with_the_most_spin_Å": 2.36, "neighbours": "3 O at 1.76 to 1.92 Å and 1 N at 2.36 Å", "spin_on_each_atom": {"HSE06": 0.009, "DD-PBE0": 0.009, "r²SCAN": 0.009, "PBEsol": 0.012}, "isotropic_a_MHz": {"HSE06": 1.4, "DD-PBE0": 1.35, "PBEsol": 2.4}, "axial_b_MHz": {"HSE06": 2.02, "DD-PBE0": 2.02, "r²SCAN": 2.0, "PBEsol": 1.94}, "principal_values_in_HSE06_MHz": [5.44, -1.05, -0.18], "axis_of_b_in_HSE06": "0.08 -0.51 0.85", "quadrupole_coupling_eQVzz/h_MHz": {"HSE06": 0.42, "DD-PBE0": 0.42, "r²SCAN": 0.42, "PBEsol": 0.41}, "η_in_HSE06": 0.48}, {"nucleus": "⁶⁹Ga", "count": 1, "place_Å": "0.28 -2.99 0.05", "from_the_nearest_atom_with_the_most_spin_Å": 2.74, "neighbours": "4 O at 1.80 to 1.99 Å", "spin_on_each_atom": {"HSE06": 0.026, "DD-PBE0": 0.025, "r²SCAN": 0.028, "PBEsol": 0.033}, "spin_in_its_sphere_in_HSE06": {"s": 0.007, "p": 0.019, "d": 0.005}, "isotropic_a_MHz": {"HSE06": 61.0, "DD-PBE0": 59.9, "r²SCAN": 73.6, "PBEsol": 85.0}, "axial_b_MHz": {"HSE06": 6.94, "DD-PBE0": 6.89, "r²SCAN": 7.18, "PBEsol": 8.16}, "principal_values_in_HSE06_MHz": [74.9, 54.3, 53.8], "axis_of_b_in_HSE06": "-0.43 0.90 -0.01", "quadrupole_coupling_eQVzz/h_MHz": {"HSE06": 59.9, "DD-PBE0": 60.2, "r²SCAN": 58.1, "PBEsol": 57.7}, "η_in_HSE06": 0.71}, {"nucleus": "⁶⁹Ga", "count": 1, "place_Å": "0.11 -1.54 3.04", "from_the_nearest_atom_with_the_most_spin_Å": 2.2, "neighbours": "5 O at 1.92 to 2.04 Å and 1 N at 2.20 Å", "spin_on_each_atom": {"HSE06": 0.035, "DD-PBE0": 0.035, "r²SCAN": 0.034, "PBEsol": 0.041}, "spin_in_its_sphere_in_HSE06": {"s": 0.005, "p": 0.014, "d": 0.015}, "isotropic_a_MHz": {"HSE06": 36.7, "DD-PBE0": 35.4, "r²SCAN": 43.1, "PBEsol": 74.3}, "axial_b_MHz": {"HSE06": 8.13, "DD-PBE0": 8.14, "r²SCAN": 8.01, "PBEsol": 8.63}, "principal_values_in_HSE06_MHz": [53.0, 28.9, 28.2], "axis_of_b_in_HSE06": "-0.07 -0.56 0.82", "quadrupole_coupling_eQVzz/h_MHz": {"HSE06": 17.1, "DD-PBE0": 17.2, "r²SCAN": 16.2, "PBEsol": 14.9}, "η_in_HSE06": 0.95}, {"nucleus": "¹⁷O", "count": 1, "place_Å": "-0.38 -1.12 0.18", "from_the_nearest_atom_with_the_most_spin_Å": 1.27, "neighbours": "1 N at 1.27 Å, 1 Li at 1.92 Å and 1 Ga at 1.99 Å", "spin_on_each_atom": {"HSE06": 0.398, "DD-PBE0": 0.396, "r²SCAN": 0.398, "PBEsol": 0.412}, "spin_in_its_sphere_in_HSE06": {"s": 0.007, "p": 0.302}, "isotropic_a_MHz": {"HSE06": -23.5, "DD-PBE0": -24.0, "r²SCAN": -34.7, "PBEsol": -12.0}, "core's_part_of_a_in_HSE06_MHz": 28.8, "axial_b_MHz": {"HSE06": 18.3, "DD-PBE0": 18.3, "r²SCAN": 18.2, "PBEsol": 17.9}, "principal_values_in_HSE06_MHz": [-52.6, -31.1, 13.2], "axis_of_b_in_HSE06": "0.36 0.53 0.77", "quadrupole_coupling_eQVzz/h_MHz": {"HSE06": -9.11, "DD-PBE0": -9.16, "r²SCAN": -9.08, "PBEsol": -8.29}, "η_in_HSE06": 0.37}, {"nucleus": "¹⁷O", "count": 1, "place_Å": "-1.75 -1.42 2.61", "from_the_nearest_atom_with_the_most_spin_Å": 2.61, "neighbours": "3 Ga at 1.84 to 1.92 Å", "spin_on_each_atom": {"HSE06": 0.027, "DD-PBE0": 0.026, "r²SCAN": 0.029, "PBEsol": 0.034}, "spin_in_its_sphere_in_HSE06": {"s": 0.002, "p": 0.02}, "isotropic_a_MHz": {"HSE06": -8.03, "DD-PBE0": -7.98, "r²SCAN": -8.96, "PBEsol": -9.49}, "core's_part_of_a_in_HSE06_MHz": 1.61, "axial_b_MHz": {"HSE06": -2.29, "DD-PBE0": -2.27, "r²SCAN": -2.48, "PBEsol": -2.55}, "principal_values_in_HSE06_MHz": [-12.6, -5.93, -5.56], "axis_of_b_in_HSE06": "0.89 0.36 -0.29", "quadrupole_coupling_eQVzz/h_MHz": {"HSE06": 7.08, "DD-PBE0": 7.07, "r²SCAN": 6.95, "PBEsol": 6.97}, "η_in_HSE06": 0.13}, {"nucleus": "⁶⁹Ga", "count": 1, "place_Å": "-2.74 -2.94 2.29", "from_the_nearest_atom_with_the_most_spin_Å": 3.99, "neighbours": "4 O at 1.83 to 1.85 Å", "spin_on_each_atom": {"HSE06": 0.002, "DD-PBE0": 0.002, "r²SCAN": 0.002, "PBEsol": 0.003}, "spin_in_its_sphere_in_HSE06": {"s": 0.001, "p": 0.002, "d": 0.001}, "isotropic_a_MHz": {"HSE06": 5.04, "DD-PBE0": 4.88, "r²SCAN": 6.29, "PBEsol": 8.9}, "axial_b_MHz": {"HSE06": 0.7, "DD-PBE0": 0.69, "r²SCAN": 0.78, "PBEsol": 0.91}, "principal_values_in_HSE06_MHz": [6.43, 4.55, 4.13], "axis_of_b_in_HSE06": "0.51 0.85 0.13", "quadrupole_coupling_eQVzz/h_MHz": {"HSE06": 16.8, "DD-PBE0": 16.8, "r²SCAN": 16.4, "PBEsol": 16.6}, "η_in_HSE06": 0.66}, {"nucleus": "¹⁷O", "count": 1, "place_Å": "0.53 -3.01 1.84", "from_the_nearest_atom_with_the_most_spin_Å": 2.67, "neighbours": "3 Ga at 1.80 to 1.95 Å", "spin_on_each_atom": {"HSE06": 0.026, "DD-PBE0": 0.026, "r²SCAN": 0.029, "PBEsol": 0.034}, "spin_in_its_sphere_in_HSE06": {"p": 0.021}, "isotropic_a_MHz": {"HSE06": -1.12, "DD-PBE0": -1.13, "r²SCAN": -1.98, "PBEsol": -1.09}, "core's_part_of_a_in_HSE06_MHz": 1.81, "axial_b_MHz": {"HSE06": -2.56, "DD-PBE0": -2.54, "r²SCAN": -2.79, "PBEsol": -2.96}, "principal_values_in_HSE06_MHz": [-6.23, 1.64, 1.24], "axis_of_b_in_HSE06": "0.21 0.83 0.51", "quadrupole_coupling_eQVzz/h_MHz": {"HSE06": 5.23, "DD-PBE0": 5.22, "r²SCAN": 5.06, "PBEsol": 5.14}, "η_in_HSE06": 0.59}], "zero_field_splitting": {"about": "It's for H = D(Sz² − S(S+1)/3) + E(Sx² − Sy²), and has only the electrons' magnetic dipole interaction, in one spin-polarised determinant. That leaves out spin–orbit coupling, which matters beside heavier atoms, or where two spins share one atom or a diatomic. It isn't corrected for spin contamination, which can change it by tens of per cent. A D or an E under about 150 MHz can be wholly the supercell's, and where E is near D/3, D's sign means little. Unless symmetry makes it zero, a small E beside a large D is rough, and is given only as a bound. It missed its check against 8 measured centres in diamond, SiC and h-BN: HSE06's median error in D's size was 42%, with 6 too large, and PBEsol's was 23%.", "D_MHz": {"HSE06": 40075, "DD-PBE0": 40423, "r²SCAN": 40670, "PBEsol": 32884}, "size_of_E_MHz": {"HSE06": "under 450", "DD-PBE0": "under 450", "r²SCAN": "under 520", "PBEsol": "under 380"}, "axis_in_HSE06": "0.40 0.49 0.78"}, "agreement_between_methods": {"about": "Each is against HSE06. The overlap is 1 − Σ|s − s′|/Σ(|s| + |s′|) over all atoms, and is 1 where their spins are the same. The counts and the mean are over the shells above that have a principal value of 5 MHz or more in HSE06, and the mean is of the changes' sizes, in the principal value whose axis lies nearest to that of HSE06's largest. DD-PBE0 has nearly HSE06's share of exact exchange in this host, so their agreement is little test.", "DD-PBE0": {"overlap_of_the_atoms'_spins": 1.0, "shells_with_the_same_sign_of_a": "8 of 8", "same_strongest_shell": true, "mean_change_in_the_largest_principal_value_percent": 1}, "r²SCAN": {"overlap_of_the_atoms'_spins": 0.99, "shells_with_the_same_sign_of_a": "7 of 7", "same_strongest_shell": true, "mean_change_in_the_largest_principal_value_percent": 20}, "PBEsol": {"overlap_of_the_atoms'_spins": 0.95, "shells_with_the_same_sign_of_a": "8 of 8", "same_strongest_shell": true, "mean_change_in_the_largest_principal_value_percent": 33}}, "host_crystal": {"space_group": "C2/m", "primitive_cell_Å": ["0.0000 3.0398 0.0000", "-1.3888 0.0000 5.6410", "6.1283 -1.5199 0.0022"], "supercell_matrix": [[-2, -2, -1], [-4, 1, 0], [1, -1, -2]], "nearest_image_Å": 12.6}, "run_times": ["a rough start in PBEsol or PBEsol+U, an HSE06 relaxation, and the couplings in HSE06 and then in the three other methods, in VASP (170 atoms): 11,807 s on 32 vCPUs (AMD EPYC)."]}